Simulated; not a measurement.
{"formula": "HgSnPo", "space_group": "P4/nmm", "property": "electric field gradients and quadrupole couplings", "method": {"name": "r²SCAN+rVV10", "program": "dft", "known_error": "These runs use's own PAW data, which differ from the ground state's."}, "notes": ["The gradients are for atoms at rest. Vzz is the tensor's principal value of largest size. A coupling is the size of eQVzz/h, for the isotope's tabulated quadrupole moment Q (Stone, IAEA, INDC(NDS)-0833, 2021).", "Spin–orbit coupling is left out, which can move the gradients at and beside Hg, Sn and Po. In our tests it moved some heavy elements' by next to nothing, and Bi's in Bi₂Se₃ by over half.", "We haven't compared a gradient at Hg and Po with measurement, so the known error doesn't cover it.", "The remaining notes are on the crystal's structure and ground state.", "Nearly all the compounds of Po from which the hull is built are copies of like elements' compounds, so a missing competing phase is likelier than usual."], "caution": "Some of these results are doubtful; see the notes after them.", "structure": {"origin_choice": 2, "cell": {"a": 4.586, "c": 8.896}, "sites": [["Hg", "2a", 0.75, 0.25, 0], ["Sn", "2c", 0.25, 0.25, 0.3232], ["Po", "2c", 0.25, 0.25, 0.6632]], "relaxed_in": "r²SCAN+rVV10", "starting_structure": "a guess, made by putting other elements into another crystal's structure, with its cell estimated from like compounds, by learned potentials and a fit to DFT's volumes"}, "values": {"sites": {"Hg": {"Vzz_1e21_V_per_m2": 7.27, "asymmetry": 0.0, "Vzz_axis": "along c", "isotope": "201Hg", "quadrupole_coupling_size_MHz": 68.0, "highest_NQR_line_MHz": 34.0}, "Sn": {"Vzz_1e21_V_per_m2": -7.81, "asymmetry": 0.0}, "Po": {"Vzz_1e21_V_per_m2": -3.29, "asymmetry": 0.0}}}, "ground_state": {"method": "r²SCAN+rVV10", "program": "dft", "energy_above_hull_meV_per_atom": 40, "magnetic_order": "none"}, "notes_on_the_results": {"notes": ["At Sn and Po, a coarser mesh of k-points may change the gradient by up to a quarter, or by 0.04 × 10²¹ V/m² where it is small.", "The remaining notes are on the crystal's structure and ground state.", "The crystal's relaxation began in space group C2/m with 6 atoms in the primitive cell, and ended within 0.03 Å of the higher symmetry of space group P4/nmm.", "Spin–orbit coupling takes the ground state's density of states at the Fermi level from 0.10 to 0.13 per eV per atom."]}, "run_times": {"this_property": ["r²SCAN+rVV10 single point with electric field gradients (6 atoms, 2,028 k-points): 27 s on 16 vCPUs (Intel Xeon).", "r²SCAN+rVV10 single point with electric field gradients on a coarser k-mesh as a check (6 atoms, 980 k-points): 74 s on 4 vCPUs (Intel Xeon).", "Together these used 12 vCPU-minutes."]}}